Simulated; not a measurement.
{"formula": "C28H28N2NiO2S4", "space_group": "P-1", "property": "refractive index and optical absorption", "method": {"name": "r²SCAN+rVV10 by independent particles, moved to HSE06's gap, without excitons, local fields, phonons or spin–orbit coupling", "program": "dft", "known_error": "We have no test on magnets, and in our tests on 54 other crystals with direct gaps over 1.2 eV, it missed the refractive index measured below the gap by 3% on average."}, "notes": ["In a magnet one shift for all transitions is crude, and those within an ion's own shell, which colour many such crystals, are missing.", "The onsets share the error of HSE06's gap. In our tests on 44 magnetic insulators of 3d metals, HSE06 missed the measured gap, mostly an edge of absorption, by 0.7 eV on average, and was usually too wide.", "Coordinates of k are in the reciprocal axes of the conventional cell.", "The remaining notes are on the crystal's structure and ground state.", "Without a U, the gap in r²SCAN+rVV10 of a compound with moments on an open d shell can be several times too narrow.", "r²SCAN+rVV10 can choose the wrong magnetic order, or give one to a crystal that really has none."], "caution": "The crystal's structure or ground state is in some doubt; see the notes after the results.", "values": {"refractive_index_at_long_wavelengths": 1.83, "electronic_permittivity": 3.33, "refractive_index_at_589_nm": 1.88, "refractive_index_at_589_nm_by_polarisation": {"at 44° from b": 1.75, "at 38° from c": 1.87, "at 28° from a": 2.01}, "birefringence_at_long_wavelengths": 0.233, "birefringence_at_589_nm": 0.263, "abbe_number": 21, "onset_of_direct_absorption_at_1_per_μm_eV": 3.97, "onset_above_band_gap_eV": 0.91, "onset_of_direct_absorption_at_10_per_μm_eV": 4.42, "direct_absorption_at_589_nm_per_μm": 0, "efficiency_of_an_ideal_solar_cell_0.5_μm_thick_by_direct_absorption_percent": 0.5}, "structure": {"cell": {"a": 6.436, "b": 9.487, "c": 11.658, "alpha": 71.29, "beta": 87.17, "gamma": 79.88}, "sites": [["N", "2i", 0.0206, 0.7727, 0.0934], ["H", "2i", 0.0545, 0.3446, 0.2538], ["H", "2i", 0.0311, 0.2321, 0.5972], ["H", "2i", 0.1422, 0.1219, 0.4335], ["H", "2i", 0.2325, 0.606, 0.9466], ["H", "2i", 0.2574, 0.2334, 0.984], ["H", "2i", 0.298, 0.7591, 0.1802], ["H", "2i", 0.278, 0.3542, 0.6747], ["H", "2i", 0.3272, 0.4824, 0.2916], ["H", "2i", 0.2534, 0.7438, 0.5764], ["H", "2i", 0.3578, 0.5976, 0.8112], ["H", "2i", 0.4212, 0.4456, 0.9467], ["H", "2i", 0.362, 0.6363, 0.4124], ["H", "2i", 0.4235, 0.1976, 0.2294], ["H", "2i", 0.4603, 0.0123, 0.3315], ["Ni", "1a", 0, 0, 0], ["C", "2i", 0.0445, 0.4651, 0.2093], ["C", "2i", 0.1233, 0.4553, 0.8692], ["C", "2i", 0.1284, 0.3011, 0.9236], ["C", "2i", 0.181, 0.695, 0.1689], ["C", "2i", 0.1969, 0.5414, 0.2296], ["C", "2i", 0.1867, 0.2399, 0.5579], ["C", "2i", 0.1921, 0.9278, 0.8019], ["C", "2i", 0.2488, 0.1779, 0.4661], ["C", "2i", 0.2934, 0.5297, 0.895], ["C", "2i", 0.3262, 0.3071, 0.6023], ["C", "2i", 0.4106, 0.7482, 0.5392], ["C", "2i", 0.4499, 0.1848, 0.416], ["C", "2i", 0.4723, 0.6882, 0.446], ["C", "2i", 0.495, 0.8766, 0.6869], ["O", "2i", 0.2713, 0.8891, 0.7066], ["S", "2i", 0.0736, 0.0473, 0.1866], ["S", "2i", 0.343, 0.9502, 0.9074]], "relaxed_in": "r²SCAN+rVV10", "starting_structure": "a measured one from the Crystallography Open Database"}, "ground_state": {"method": "r²SCAN+rVV10", "program": "dft", "energy_above_hull_meV_per_atom": 183, "magnetic_order": "ferromagnetic", "kind_of_order_is_decided_in_this_method": false}, "notes_on_the_results": {"notes": ["Every transition is moved up by 1.10 eV, which makes the least direct gap 3.12 eV, as in HSE06. The band gap in HSE06 is 3.06 eV, and without phonons nothing is absorbed between the two.", "The transition across r²SCAN+rVV10's least direct gap, at the zone-boundary point k = (0.5, 0.5, 0), is forbidden or nearly so: its Kane energy 2|p|²/m is under 0.01 eV. The first transition at that point whose mean Kane energy is 1 eV or more lies 1.48 eV higher.", "Direct absorption that is under 1 per μm, but can still matter in a thick piece, begins at the least direct gap of 3.12 eV.", "Some polarisation reaches 1 per μm at 3.63 eV, and each has done so by 4.14 eV. But they don't all reach it at once until 4.31 eV.", "Up to 10 eV, the mean ε₂, smoothed by 0.1 eV, has 5 peaks, of which the lowest in energy and the most prominent are 2.3 at 4.6 eV, 4.3 at 5.8 eV, 5.3 at 6.6 eV and 1.9 at 9.1 eV.", "Sunlight (AM1.5G) offers 1.6 mA/cm² above the band gap of 3.06 eV, of which a film 500 nm thick on a mirror, with no reflection at its front, absorbs 0.2 by direct transitions. With only the radiative loss of a perfect absorber with that gap, a film's efficiency would be 0.5%.", "The remaining notes are on the crystal's structure and ground state.", "Its volume ends 7% smaller than in the measured structure from which it began. The calculation leaves out thermal and zero-point expansion.", "The magnetic order is undecided, since the lowest states are too close to rank with confidence."]}, "run_times": {"this_property": ["HSE06 single point with band energies (65 atoms, 12 k-points, bands at 4 k-points, spin-polarised): 1.9 min on 32 vCPUs (Intel Xeon).", "r²SCAN+rVV10 single point with independent-particle optics (65 atoms, 72 k-points, 267 bands, k·p interpolation between the k-points, spin-polarised): 2.7 min on 16 vCPUs (Intel Xeon).", "r²SCAN+rVV10 single point with independent-particle optics (65 atoms, 72 k-points, 1 k-point for the optics, 90 empty bands, spin-polarised): 92 s on 16 vCPUs (AMD EPYC).", "Together these used 2.1 vCPU-hours."]}}